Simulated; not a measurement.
{"step": "Ir(MeCp)(cod)* → Ir(cod)* + (MeCp)*", "covered_by": "O*, 14 in the cell, or 7.7 a nm²", "abbreviations": {"MeCp": "methylcyclopentadienyl, C6H7", "cod": "1,5-cyclooctadiene, C8H12"}, "face": "Ir(211)", "about": "Part of a network of reactions for the thermal atomic layer deposition of Ir on itself. The slab was cut from the crystal at rev-vdW-DF2's lattice (a = 3.859 Å), and is 8.5 Å thick, with its lowest 50% of atoms held. It has (111) terraces three atoms wide, between (100) steps. In rev-vdW-DF2's tests of this slab with Cl, CO and an adatom, a finer k-mesh than the energies' moved an energy of adsorption by up to 0.008 eV (0.4%), a wider cell (where the site was the same) by 0.009 eV (0.5%), and more held layers by 0.02 eV (1.2%), where the percentages are of those energies' mean size.", "method": "Plane-wave PAW DFT in our DFT code. rev-vdW-DF2 made the structures and vibrations, from starts that learned potentials proposed, and r²SCAN+rVV10, optB88-vdW and RPBE are single points on those structures. optB88-vdW is close kin to rev-vdW-DF2, so their agreement shows little. RPBE has no dispersion, so it binds large fragments too weakly, to the slab and to each other. A star marks what is adsorbed. Energies are electronic, with no zero-point energy unless they say so. PET-MAD ran with D3 dispersion. The slab is Ir120, with its lowest 60 atoms held, in a cell of 1.82 nm² by 27.5 Å, with a dipole correction. Its k-mesh is 2×2 shifted for structures and 2×2 shifted for energies, which are extrapolated from a Gaussian smearing of 0.2 eV. Each energy had a search for lower electronic states. rev-vdW-DF2's also tested for a magnet, and the other methods have spin only where it found one. In a bond or a structure the slab's atoms are marked (s) and the layer's (l), and z is from the slab's highest atom under the layer alone. Atoms count as bonded within 1.22 times the sum of their covalent radii plus 0.1 Å, and hollows of different stacking aren't told apart. Wavenumbers are with the slab held still, so by the reduced mass the stretch of a bond to one of its atoms is too low, by up to about half where that atom is much the lighter. The layer is held still too, so the stretch of a heavy atom's bond to one of its light atoms can be several times too low. The layer's copies are spectators, and whatever the equation names is added to them. Every structure has that same count, which stay whole on the slab but are arranged anew, and its energy is taken against the layer alone, as its own search arranged it, which needn't be the lowest way. What is added can squeeze the spectators into the rest of a small cell, which can cost more than on a wide face at this coverage. Only a metal atom that is added, bare or in a complex, may bond to spectators, and not if one of its ligands is their like. Any other bond to one counts as another species, and so as another step. Whether such a layer would form, or last at a process's temperature, isn't tested here. Each reactant and product is at its lowest found, in a cell of its own with the whole layer. But Ir(MeCp)(cod)* was sought by landing the free molecule, so a lower form may lie behind a barrier. A path may pass through such a form, and the values still count from the given one.", "the_layer_alone_in_rev-vdW-DF2": {"copies_by_their_bonds": {"O to 2 Ir": 10, "O to 3 Ir": 4}}, "search": "The learned potential PET-MAD began 32 scans, tried tops in 64 further arrangements of the spectators, and refined the lowest. DFT tried 3 of its lowest paths, and a lower one may exist. Moves between sites, of the spectators too, are taken to be faster than the step.", "known_errors": ["Against 15 barriers of small molecules on Ru, Rh, Ir and NiAl, derived from measurements (three are those of functionals that match molecular beams, one of them RPBE), the mean absolute error was 0.41 eV (46% of the mean size) in rev-vdW-DF2, 0.50 (55%) in r²SCAN+rVV10, 0.35 (39%) in optB88-vdW and 0.16 (18%) in RPBE. On average rev-vdW-DF2 put the 7 from the gas 0.56 eV (77%) too low, the 5 splittings on the surface 0.29 eV (31%) too low and the 3 recombinations 0.28 eV (22%) too high. In rev-vdW-DF2, 29 differences between them of over 0.2 eV (0.87 on average) were 58% off, and 86% had the right sign. So rev-vdW-DF2 missed our pass mark (0.2 eV and 25%, with differences under 50% off and 85% right in sign). RPBE met it. Trends between faces are barely tested. No measured case had a halogen, a precursor or a large ligand, or was on Mo or a silicide.", "In all 26 whole reactions that were checked against tabulated enthalpies (of metal halides, carbonyls and RuO₄), all four methods put the way from the gaseous precursor to the film too far uphill, by a mean 1.6 to 1.9 eV a molecule (47% to 57% of the mean size). Their spread doesn't show this error, and how it's shared among the steps is unknown.", "That check is of clean faces. Among spectators only two values were checked, water's binding among O on Ru and CO's barrier to burning among O on Rh (with 0.44 of a layer, against the measured 0.5), and the mean absolute error was 0.18 eV (20% of the mean size) in rev-vdW-DF2, 0.33 (37%) in r²SCAN+rVV10, 0.18 (21%) in optB88-vdW and 0.27 (30%) in RPBE. These are too few for a pass.", "A lower arrangement may exist. A fragment that is no step's reactant has seldom had such a start.", "Of 161 random states and tops on covered faces, a search twice as long from another seed found one lower by over 0.1 eV for 29 (18%), by 1.12 eV at most, and only a higher one for 25. It found one for 1 of the 2 that had none.", "In 14 random cases with no spin in the narrower cells, VASP's r²SCAN+rVV10 gave the saddles' heights over their two ends within 0.008 eV of this program's on average (1.0% of their mean size), and 0.04 eV at worst."], "outcome": "The top is a saddle that was converged on DFT's forces, with a negative curvature along its mode. DFT relaxations from its two sides gave the structures before and after it. Those could stop at 0.05 eV/Å, so either may be a shelf and no true minimum.", "top_above_the_reactants_eV": {"covered": {"rev-vdW-DF2": 0.25, "r²SCAN+rVV10": -0.15, "optB88-vdW": 0.49, "RPBE": 2.21, "range": "2.36 eV, 305% of their mean size (0.64 eV without RPBE)"}, "clean": {"rev-vdW-DF2": 0.29, "r²SCAN+rVV10": 0.26, "optB88-vdW": 0.37, "RPBE": 0.3}}, "top_above_the_free_molecule_eV": {"covered": {"rev-vdW-DF2": -2.08, "r²SCAN+rVV10": -2.91, "optB88-vdW": -2.11, "RPBE": 1.79, "range": "4.70 eV, 211% of their mean size (0.83 eV without RPBE)", "signs": "differ, but only by RPBE's"}, "clean": {"rev-vdW-DF2": -4.08, "r²SCAN+rVV10": -4.81, "optB88-vdW": -3.88, "RPBE": -0.83}}, "rise_of_the_top_from_the_clean_face_eV": {"rev-vdW-DF2": 1.99, "r²SCAN+rVV10": 1.9, "optB88-vdW": 1.77, "RPBE": 2.62, "range": "0.85 eV, 41% of their mean size (0.22 eV without RPBE)", "signs": "agree"}, "entrance": "PET-MAD pressed the molecule through the layer onto the slab and lifted it off in several ways, and DFT relaxed only the highest point of the lowest one or two, with the height of its centre held and springs that keep its bonds from stretching far, which can raise it. A point whose layer then moved by over 0.8 Å is passed over, so the easiest way in may be lower. It lay 3.8 Å from the slab, and at -0.64 eV against the free molecule in rev-vdW-DF2. So no clear barrier over the gas was seen, but the potential may hide one further in. The layer moved by up to 0.4 Å in that relaxation, so a point further in may lie higher.", "rates": {"about": "By transition-state theory, at kT/h over the highest in free energy of the top and the two sides, with no tunnelling, diffusion or count of equivalent paths. Where two fragments meet, a constant is per site, and is to be multiplied by both coverages. The adsorbate's atoms vibrate harmonically on a rigid slab, with imaginary modes and those under 50 cm⁻¹ raised to that, which understates the entropy of what is loosely bound. They leave out the layer's own vibrations and the entropy of its arrangements. The products apart have no energy here, so no rise to them is counted.", "°C": [200, 300, 400], "forward": {"rev-vdW-DF2_zero_point_change_to_the_top_eV": 0.0, "rev-vdW-DF2_prefactor_over_the_top_at_300_°C_per_s": "4.2e+10", "log10_rate_constant_per_s": {"rev-vdW-DF2": [7.9, 8.4, 8.7], "r²SCAN+rVV10": [12.2, 11.9, 11.7], "optB88-vdW": [5.4, 6.3, 6.9], "RPBE": [-12.9, -8.8, -5.9], "range": [25.1, 20.7, 17.6], "range_without_RPBE": [6.8, 5.6, 4.8]}}, "from_the_gas": {"about": "Of an ideal gas that is trapped at every collision, and then either leaves or takes this step, on 15 sites a nm². It assumes a free way to where the path begins, which may be a ready hole in the layer, so the real chance may be orders of magnitude lower.", "collisions_per_site_and_s_at_10_Pa": [4100.0, 3800.0, 3500.0], "log10_chance_per_collision_if_the_way_in_is_free": {"rev-vdW-DF2": [0.0, 0.0, 0.0], "r²SCAN+rVV10": [0.0, 0.0, 0.0], "optB88-vdW": [0.0, 0.0, 0.0], "RPBE": [-27.6, -24.1, -21.6], "range": [27.6, 24.1, 21.6], "range_without_RPBE": [0.0, 0.0, 0.0]}}}, "in_rev-vdW-DF2": {"apart": {"Ir(MeCp)(cod)*": "C to 1 Ir"}, "along_the_path": {"before": {"eV_against_the_top_on_the_structures_mesh": -0.05, "parting_Ir1–C7_Å": 2.17, "bonded": "Ir to 2 Ir; C to 1 Ir (×4)"}, "top": {"eV_against_the_top_on_the_structures_mesh": 0.0, "parting_Ir1–C7_Å": 2.38, "bonded": "Ir to 3 Ir; C to 1 Ir (×4)"}, "after": {"eV_against_the_top_on_the_structures_mesh": -0.88, "parting_Ir1–C7_Å": 3.27, "bonded": "Ir to 5 Ir; C to 1 Ir (×5)"}}, "at_the_top": {"bonds_to_the_slab_Å": {"Ir1–Ir(s)": [2.68, 2.75, 3.03], "C6–Ir(s)": [2.16], "C9–Ir(s)": [2.14], "C11–Ir(s)": [2.21], "C13–Ir(s)": [2.24]}, "own_bonds_Å": {"C2–C6": 1.51, "Ir1–C7": 2.38, "C6–C7": 1.49, "C7–C9": 1.49, "C9–C11": 1.49, "C6–C13": 1.5, "C11–C13": 1.43, "Ir1–C15": 2.16, "Ir1–C17": 2.21, "C15–C17": 1.42, "C17–C19": 1.52, "C19–C22": 1.53, "Ir1–C25": 2.25, "C22–C25": 1.5, "Ir1–C27": 2.19, "C25–C27": 1.41, "C27–C29": 1.53, "C15–C32": 1.51, "C29–C32": 1.55}, "bader_charge_e": 0.51, "bader_charges_e": {"Ir1": 0.31, "C2": 0.02, "C6": -0.08, "C7": -0.07, "C9": -0.08, "C11": -0.08, "C13": -0.09, "C15": -0.07, "C17": -0.09, "C19": 0.04, "C22": 0.05, "C25": -0.07, "C27": -0.07, "C29": 0.04, "C32": 0.04}, "work_function_eV": {"the_layer_alone": 6.82, "with_it": 5.25}, "wavenumbers_cm-1": "62i 60 91 99 101 107 136 161 184 192 226 229 249 257 264 308 325 329 337 373 393 423 431 477 494 558 570 609 653 673 690 746 777 783 790 806 841 848 850 866 872 880 924 931 952 953 959 972 988 997 1001 1010 1016 1045 1056 1076 1122 1138 1156 1162 1184 1190 1214 1216 1219 1270 1273 1277 1300 1302 1311 1333 1348 1358 1361 1394 1421 1427 1433 1442 1446 1456 1467 2898 2906 2925 2950 2957 2975 2986 2989 2994 3006 3012 3023 3041 3052 3054 3072 3079 3087 3090", "to_the_nearest_spectators_Å": ["H21–O(l) 2.34", "H18–O(l) 2.43", "H5–O(l) 2.50"], "structure_Å": "Ir1 0.00 0.00 1.30; C2 -2.57 -3.04 2.60; H3 -1.52 -3.28 2.79; H4 -3.07 -2.87 3.57; H5 -3.05 -3.92 2.15; C6 -2.74 -1.80 1.74; C7 -2.13 -0.53 2.21; H8 -1.78 -0.55 3.25; C9 -3.06 0.56 1.82; H10 -3.13 1.46 2.44; C11 -4.35 -0.07 1.40; H12 -5.31 0.41 1.57; C13 -4.15 -1.48 1.33; H14 -4.95 -2.22 1.43; C15 0.73 -1.42 2.76; H16 0.52 -2.43 2.39; C17 1.86 -0.77 2.20; H18 2.41 -1.33 1.44; C19 2.71 0.22 2.99; H20 2.65 -0.04 4.06; H21 3.76 0.10 2.71; C22 2.28 1.67 2.75; H23 2.88 2.10 1.95; H24 2.47 2.31 3.63; C25 0.83 1.79 2.37; H26 0.54 2.67 1.79; C27 -0.19 1.18 3.14; H28 -1.16 1.68 3.09; C29 0.07 0.39 4.42; H30 -0.79 0.53 5.09; H31 0.93 0.83 4.94; C32 0.30 -1.12 4.18; H33 1.07 -1.51 4.86; H34 -0.61 -1.69 4.41; Ir(s) 0.57 -1.01 -1.49; Ir(s) -1.64 -1.57 -0.11; Ir(s) -2.12 1.15 -0.01; Ir(s) -4.10 -0.60 -0.73; O(l) 5.19 1.25 1.25; O(l) 2.20 -3.42 0.22; O(l) -4.38 -4.75 0.20"}}, "notes": ["Ir(MeCp)(cod)* is bound differently on the clean face (Ir to 4 Ir; C to 1 Ir (×6)), so the two faces' values are of unlike states.", "Where a top lies below the reactants or the products, the barrier is only the rise to the higher of those."], "doubts": ["Some of these results are doubtful; see the notes after them."], "notes_on_the_results": {"doubts": ["In rev-vdW-DF2 1 of 5 starts of Ir(MeCp)(cod)* didn't stay as they were. The lowest of those became Ir(cod)* + (MeCp)*, 0.62 eV below the given state, which may be short-lived.", "Ir(MeCp)(cod)* on the clean face has a ring that lies on the slab, and holds its Ir by only one carbon, so it's well on the way to splitting."]}, "run_times": ["a search for a fragment's layers with the learned potential PET-MAD (158 atoms): 4,424 s on 16 vCPUs (AMD EPYC).", "anneals by molecular dynamics, and relaxations with a learned potential, and not DFT (134 atoms): 85 s on one shared H100.", "relaxations with a learned potential, and not DFT (134 atoms): 1 s on one shared H100.", "rev-vdW-DF2 relaxation of a slab in our DFT code, 4 runs (134 atoms): 183 to 268 s each on 16 vCPUs (AMD EPYC, Intel Xeon).", "rev-vdW-DF2 single point on a slab in our DFT code, with a search for lower electronic states, 4 runs (134 to 168 atoms): 111 to 1,787 s each on 16 vCPUs (AMD EPYC, Intel Xeon).", "a search for a fragment's poses with the learned potential PET-MAD (154 atoms): 2,899 s on 16 vCPUs (Intel Xeon).", "a search for a step's saddles with the learned potential PET-MAD, 2 runs (154 to 168 atoms): 1,415 to 2,647 s each on 16 vCPUs (AMD EPYC).", "a search for a fragment's poses among spectators with the learned potential PET-MAD (168 atoms): 2,429 s on 16 vCPUs (AMD EPYC).", "rev-vdW-DF2 search for a saddle and its ends in our DFT code, with the learned potential PET-MAD choosing the steps (168 atoms): 5,717 s on 16 vCPUs (Intel Xeon).", "r²SCAN+rVV10 single point on a slab in our DFT code, with a search for lower electronic states, 2 runs (134 to 168 atoms): 536 to 823 s each on 16 vCPUs (Intel Xeon).", "optB88-vdW single point on a slab in our DFT code, with a search for lower electronic states, 2 runs (134 to 168 atoms): 247 to 332 s each on 16 vCPUs (Intel Xeon).", "RPBE single point on a slab in our DFT code, with a search for lower electronic states, 2 runs (134 to 168 atoms): 91 to 224 s each on 16 vCPUs (AMD EPYC, Intel Xeon).", "rev-vdW-DF2 force constants of an adsorbate by finite differences in our DFT code, 6 runs (168 atoms): 1,553 to 2,826 s each on 16 vCPUs (AMD EPYC, Intel Xeon)."]}